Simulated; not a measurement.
{"formula": "MnCoPtZn", "space_group": "F-43m", "property": "orbital make-up of the electronic states", "method": {"name": "r²SCAN, with Löwdin's projections of the states", "program": "our DFT code", "known_error": "In our tests on 61 crystals, our DFT code and VASP agreed within 0.05 eV on a centre and 1 point on a share nine times in ten, but another choice of orbitals often changes a share by 10 to 60% of itself, and typically moves a centre by 0.1 eV, or by 0.3 for an early metal's d and 0.7 for a metal's p."}, "notes": ["Our DFT code projects the states on free atoms' orbitals, made orthogonal by Löwdin's method, and our own script averages over energy, so counts and shares are approximate.", "A shell's centre is the mean energy of the middle 80% of its filled states, over all its element's atoms, and its marks are the means around their 10% and 90% points. Its count includes its share of the bonds, so a formally empty shell has one too.", "In our tests against measurement (in arXiv:1505.05245 and arXiv:2007.11150), r²SCAN put the d states of Zn and Cd 1.6 to 3.2 eV too high.", "Energies are from the Fermi level, and states are counted down to −12 eV, or −17 for Zn 3d. A shell may have gaps between its marks, so its centre is a mean and needn't be a level. Weight in a distant band can pull a mark far out, and the centre too.", "Densities of states are of both spins, and are converged to about 5%, except beside narrow peaks and in dips. Those at the Fermi level are averaged over about 0.1 eV, so beside a steep edge they take in its tail.", "The rest of the states lies in shells that aren't named, such as most elements' outer s, or in no orbital, as between the atoms. Most metals' empty p shells aren't projected on, so their neighbours' counts and shares take in part of that weight.", "These states are calculated without spin–orbit coupling, which would split Pt 5d.", "The remaining notes are on the crystal's structure and ground state.", "r²SCAN puts the magnetic metals Cr, Fe and Co too low in energy beside many of their compounds, so one that has been made can seem unstable, most of all where that element is among its competing phases.", "r²SCAN can give a metal moments that are too large, or that the real one lacks, and can choose the wrong order."], "caution": "The crystal's structure or ground state is in some doubt; see the notes after the results.", "structure": {"cell": {"a": 6.006}, "sites": [["Mn", "4a", 0, 0, 0], ["Co", "4c", 0.25, 0.25, 0.25], ["Pt", "4d", 0.75, 0.75, 0.75], ["Zn", "4b", 0.5, 0.5, 0.5]], "relaxed_in": "r²SCAN", "starting_structure": "a calculated one from the Open Quantum Materials Database"}, "values": {"filled_shells": {"Mn 3d": {"electrons_per_atom": 5.6, "centre_eV": -2.99, "lower_mark_eV": -5.0, "upper_mark_eV": -1.2}, "Co 3d": {"electrons_per_atom": 7.9, "centre_eV": -2.16, "lower_mark_eV": -4.2, "upper_mark_eV": -1.0}, "Pt 5d": {"electrons_per_atom": 9.2, "centre_eV": -3.93, "lower_mark_eV": -6.0, "upper_mark_eV": -1.9}, "Zn 3d": {"electrons_per_atom": 10.0, "centre_eV": -7.37, "lower_mark_eV": -7.6, "upper_mark_eV": -6.4}}, "states_at_the_fermi_level_per_eV_per_atom": 0.31, "mean_states_per_eV_per_atom_in_ranges_from_the_fermi_level": {"−1.5 to 0 eV": 0.81, "−0.3 to 0 eV": 0.33, "0 to 0.3 eV": 0.35, "0 to 1.5 eV": 0.45}, "shares_at_the_fermi_level_percent": {"Co 3d": 25, "Mn 3d": 23, "Pt 5d": 13, "Zn 3d": 1, "the rest": 38}, "states_at_the_fermi_level_per_eV_per_atom_of_its_element": {"Mn 3d": 0.28, "Co 3d": 0.31, "Pt 5d": 0.17, "Zn 3d": 0.009}}, "ground_state": {"method": "r²SCAN", "program": "our DFT code", "energy_above_hull_meV_per_atom": 71, "magnetic_order": "antiferromagnetic"}, "notes_on_the_results": {"notes": ["Within 1.5 eV of the Fermi level the density of states, per eV and atom and averaged over about 0.1 eV, is highest (1.96) at −1.20 eV. It stays above half of that from −1.43 to −1.02 eV. Within 1.5 eV of the Fermi level it is lowest (0.31) at the upper end of that range.", "The remaining notes are on the crystal's structure and ground state.", "In its magnetic order, a distortion strains the crystal by up to 0.4% and shifts atoms by up to 0.02 Å, which is averaged out in the structure that is given."]}, "run_times": {"this_property": ["Our DFT code, r²SCAN single point with density of states (8 atoms, 10×10×10 k-mesh, 18×18×18 k-mesh for the density of states, spin-polarised): 60 s on 16 vCPUs (AMD EPYC)."]}}